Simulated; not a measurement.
{"material": "amorphous Ti₀.₆P₀.₄O₂.₂ on 4H-SiC", "family": "amorphous insulators on GaN and silicon carbide", "design": {"channel": "4H-SiC", "host": "Ti", "guest": "P", "share": 0.4, "nitrogen": 0}, "what": "one periodic stack of amorphous Ti₀.₆P₀.₄O₂.₂ and 4H-SiC(0001), with two interfaces", "formula": "Ti18C120H24O78P12Si120", "method": "Quenched from the melt with the learned potential PET-MAD, and partly relaxed in r²SCAN with the channel's inner planes held. The barriers use this stack's line-up, HSE06 edges for the channel, and dielectric-dependent PBE0 edges for the vibrating glass. The channel is two mirrored halves, whose backs are capped with hydrogen and face each other across a gap.", "check_against_measurements": {"summary": "Barriers for holes were compared with 18 photoemission values from three groups, mostly of simple oxides on GaN. A change of insulator within one group's values was 0.63 eV off, against 1.03 eV for predicting no change, but among the metal oxides alone it was hardly better than predicting no change. Barriers for electrons failed the same check (1.6 eV off, no better than no change), and oxynitrides, the interface's own dipole and the other properties are unchecked.", "properties": {"barrier for holes": {"bar": "missed, with an error in a change of 0.63 eV, where 0.5 was allowed and predicting no change gives 1.03", "least_change_taken_as_resolved": "0.65 eV"}}, "failed": {"barrier for electrons": "an error in a change of 1.63 eV, against a bar of 0.50 and 1.60 for predicting no change"}}, "known_limit": "Against 12 measured cases on GaN and SiC, ten of this method's conduction edges were within about 0.8 eV, as often high as low. MgO's was about 3 eV too low, and that of an oxide of Al and Ti 1.5 eV too high. So a change in the barrier for electrons between insulators was no better than predicting none.", "caveats": ["By our own rule, a cell is partly crystallised if its cations' strongest Bragg peak is over half a perfect crystal's. Glassy ones have 0.15 to 0.4 of it, and some lie between.", "The hybrid's gaps of these glasses can miss those of real films by about 2 eV either way. Silica's is 9.9 eV against a measured 8.9 (Afanas'ev and Stesmans, 2000), and MgO's barriers on GaN are 2.3 eV for holes and 0.1 for electrons, against a measured 1.2 and 2.8 (Supardan and colleagues, 2019)."], "quench_ps": 13.8, "partly_crystallised": false, "strongest_bragg_peak_of_the_cations": 0.265, "barriers_ev": {"electrons": 1.094, "holes": 1.69}, "r2scan_gap_at_one_k_point_ev": 1.987, "largest_force_left_ev_angstrom": 0.108, "structure_from_learned_potential": {"lattice_angstrom": [[9.228, 5.328, 0.0], [-9.228, 5.328, 0.0], [0.0, 0.0, 45.517]], "sites_fractional": [["Si", 0.9957, 0.4986, 0.6018], ["Si", 0.171, 0.8344, 0.6019], ["Si", 0.0022, 0.0021, 0.6027], ["Si", 0.1674, 0.3394, 0.6007], ["Si", 0.334, 0.6672, 0.6009], ["Si", 0.3306, 0.1639, 0.6033], ["Si", 0.5046, 0.5043, 0.6021], ["Si", 0.6695, 0.8395, 0.6042], ["Si", 0.499, 0.0031, 0.6024], ["Si", 0.6638, 0.3333, 0.6011], ["Si", 0.8317, 0.6671, 0.6007], ["Si", 0.8347, 0.174, 0.603], ["C", 0.1656, 0.666, 0.5885], ["C", 0.3337, 0.0014, 0.5877], ["C", 0.1672, 0.1692, 0.5891], ["C", 0.3373, 0.5031, 0.5879], ["C", 0.5023, 0.837, 0.5893], ["C", 0.4965, 0.3326, 0.5888], ["C", 0.6678, 0.6734, 0.5882], ["C", 0.8352, 0.0042, 0.5902], ["C", 0.6657, 0.1673, 0.5883], ["C", 0.8304, 0.4999, 0.5875], ["C", 0.0022, 0.8346, 0.5889], ["C", 0.9997, 0.3353, 0.5874], ["Si", 0.1662, 0.6665, 0.5468], ["Si", 0.3336, 0.0005, 0.5466], ["Si", 0.1668, 0.1669, 0.5471], ["Si", 0.3343, 0.5006, 0.5465], ["Si", 0.501, 0.8342, 0.5471], ["Si", 0.4989, 0.3328, 0.547], ["Si", 0.6666, 0.6684, 0.5468], ["Si", 0.8335, 0.0006, 0.5475], ["Si", 0.6663, 0.1666, 0.5468], ["Si", 0.8326, 0.4996, 0.5464], ["Si", 0.0006, 0.8337, 0.547], ["Si", 0.9995, 0.3334, 0.5465], ["C", 0.1667, 0.5, 0.533], ["C", 0.3333, 0.8333, 0.533], ["C", 0.1667, 1.0, 0.533], ["C", 0.3333, 0.3333, 0.533], ["C", 0.5, 0.6667, 0.533], ["C", 0.5, 0.1667, 0.533], ["C", 0.6667, 0.5, 0.533], ["C", 0.8333, 0.8333, 0.533], ["C", 0.6667, 1.0, 0.533], ["C", 0.8333, 0.3333, 0.533], ["C", 0.0, 0.6667, 0.533], ["C", 0.0, 0.1667, 0.533], ["Si", 0.1667, 0.5, 0.4914], ["Si", 0.3333, 0.8333, 0.4914], ["Si", 0.1667, 1.0, 0.4914], ["Si", 0.3333, 0.3333, 0.4914], ["Si", 0.5, 0.6667, 0.4914], ["Si", 0.5, 0.1667, 0.4914], ["Si", 0.6667, 0.5, 0.4914], ["Si", 0.8333, 0.8333, 0.4914], ["Si", 0.6667, 1.0, 0.4914], ["Si", 0.8333, 0.3333, 0.4914], ["Si", 0.0, 0.6667, 0.4914], ["Si", 0.0, 0.1667, 0.4914], ["C", 0.1667, 0.6667, 0.4776], ["C", 0.3333, 0.0, 0.4776], ["C", 0.1667, 0.1667, 0.4776], ["C", 0.3333, 0.5, 0.4776], ["C", 0.5, 0.8333, 0.4776], ["C", 0.5, 0.3333, 0.4776], ["C", 0.6667, 0.6667, 0.4776], ["C", 0.8333, 0.0, 0.4776], ["C", 0.6667, 0.1667, 0.4776], ["C", 0.8333, 0.5, 0.4776], ["C", 0.0, 0.8333, 0.4776], ["C", 0.0, 0.3333, 0.4776], ["Si", 0.1667, 0.6667, 0.4361], ["Si", 0.3333, 0.0, 0.4361], ["Si", 0.1667, 0.1667, 0.4361], ["Si", 0.3333, 0.5, 0.4361], ["Si", 0.5, 0.8333, 0.4361], ["Si", 0.5, 0.3333, 0.4361], ["Si", 0.6667, 0.6667, 0.4361], ["Si", 0.8333, 0.0, 0.4361], ["Si", 0.6667, 0.1667, 0.4361], ["Si", 0.8333, 0.5, 0.4361], ["Si", 0.0, 0.8333, 0.4361], ["Si", 0.0, 0.3333, 0.4361], ["C", 1.0, 0.5, 0.4224], ["C", 0.1667, 0.8333, 0.4224], ["C", 0.0, 0.0, 0.4224], ["C", 0.1667, 0.3333, 0.4224], ["C", 0.3333, 0.6667, 0.4224], ["C", 0.3333, 0.1667, 0.4224], ["C", 0.5, 0.5, 0.4224], ["C", 0.6667, 0.8333, 0.4224], ["C", 0.5, 1.0, 0.4224], ["C", 0.6667, 0.3333, 0.4224], ["C", 0.8333, 0.6667, 0.4224], ["C", 0.8333, 0.1667, 0.4224], ["Si", 1.0, 0.5, 0.3808], ["Si", 0.1667, 0.8333, 0.3808], ["Si", 0.0, 0.0, 0.3808], ["Si", 0.1667, 0.3333, 0.3808], ["Si", 0.3333, 0.6667, 0.3808], ["Si", 0.3333, 0.1667, 0.3808], ["Si", 0.5, 0.5, 0.3808], ["Si", 0.6667, 0.8333, 0.3808], ["Si", 0.5, 1.0, 0.3808], ["Si", 0.6667, 0.3333, 0.3808], ["Si", 0.8333, 0.6667, 0.3808], ["Si", 0.8333, 0.1667, 0.3808], ["C", 0.1667, 0.6667, 0.3669], ["C", 0.3333, 0.0, 0.3669], ["C", 0.1667, 0.1667, 0.3669], ["C", 0.3333, 0.5, 0.3669], ["C", 0.5, 0.8333, 0.3669], ["C", 0.5, 0.3333, 0.3669], ["C", 0.6667, 0.6667, 0.3669], ["C", 0.8333, 0.0, 0.3669], ["C", 0.6667, 0.1667, 0.3669], ["C", 0.8333, 0.5, 0.3669], ["C", 0.0, 0.8333, 0.3669], ["C", 0.0, 0.3333, 0.3669], ["H", 0.1667, 0.6667, 0.3434], ["H", 0.3333, 0.0, 0.3434], ["H", 0.1667, 0.1667, 0.3434], ["H", 0.3333, 0.5, 0.3434], ["H", 0.5, 0.8333, 0.3434], ["H", 0.5, 0.3333, 0.3434], ["H", 0.6667, 0.6667, 0.3434], ["H", 0.8333, 0.0, 0.3434], ["H", 0.6667, 0.1667, 0.3434], ["H", 0.8333, 0.5, 0.3434], ["H", 0.0, 0.8333, 0.3434], ["H", 0.0, 0.3333, 0.3434], ["Si", 0.998, 0.503, 0.9987], ["Si", 0.1626, 0.8325, 0.9989], ["Si", 0.9974, 0.9994, 0.0035], ["Si", 0.1605, 0.328, 0.0004], ["Si", 0.3396, 0.6758, 0.9998], ["Si", 0.3226, 0.1643, 0.9999], ["Si", 0.4928, 0.4954, 0.9989], ["Si", 0.6656, 0.8368, 0.0028], ["Si", 0.4999, 0.0093, 0.0006], ["Si", 0.6657, 0.335, 0.0009], ["Si", 0.8345, 0.6661, 0.9987], ["Si", 0.8271, 0.1688, 0.9991], ["C", 0.1685, 0.6685, 0.0126], ["C", 0.3287, 0.0005, 0.0128], ["C", 0.1636, 0.1674, 0.0161], ["C", 0.329, 0.5013, 0.0124], ["C", 0.5, 0.8399, 0.0147], ["C", 0.4948, 0.3306, 0.0129], ["C", 0.6635, 0.665, 0.0122], ["C", 0.8316, 0.0037, 0.0141], ["C", 0.6657, 0.1697, 0.015], ["C", 0.8318, 0.5004, 0.0141], ["C", 0.9981, 0.8325, 0.0144], ["C", 0.9965, 0.334, 0.0123], ["Si", 0.1671, 0.667, 0.0548], ["Si", 0.3322, 0.0, 0.055], ["Si", 0.1668, 0.167, 0.0564], ["Si", 0.3323, 0.5003, 0.0549], ["Si", 0.4995, 0.8346, 0.0559], ["Si", 0.4989, 0.3327, 0.055], ["Si", 0.6662, 0.6657, 0.0548], ["Si", 0.833, 0.0012, 0.0558], ["Si", 0.6669, 0.1673, 0.0558], ["Si", 0.8333, 0.5001, 0.0552], ["Si", 0.9999, 0.8326, 0.0555], ["Si", 0.9991, 0.3335, 0.0548], ["C", 0.1667, 0.5, 0.069], ["C", 0.3333, 0.8333, 0.069], ["C", 0.1667, 1.0, 0.069], ["C", 0.3333, 0.3333, 0.069], ["C", 0.5, 0.6667, 0.069], ["C", 0.5, 0.1667, 0.069], ["C", 0.6667, 0.5, 0.069], ["C", 0.8333, 0.8333, 0.069], ["C", 0.6667, 1.0, 0.069], ["C", 0.8333, 0.3333, 0.069], ["C", 0.0, 0.6667, 0.069], ["C", 0.0, 0.1667, 0.069], ["Si", 0.1667, 0.5, 0.1106], ["Si", 0.3333, 0.8333, 0.1106], ["Si", 0.1667, 1.0, 0.1106], ["Si", 0.3333, 0.3333, 0.1106], ["Si", 0.5, 0.6667, 0.1106], ["Si", 0.5, 0.1667, 0.1106], ["Si", 0.6667, 0.5, 0.1106], ["Si", 0.8333, 0.8333, 0.1106], ["Si", 0.6667, 1.0, 0.1106], ["Si", 0.8333, 0.3333, 0.1106], ["Si", 0.0, 0.6667, 0.1106], ["Si", 0.0, 0.1667, 0.1106], ["C", 0.1667, 0.6667, 0.1245], ["C", 0.3333, 0.0, 0.1245], ["C", 0.1667, 0.1667, 0.1245], ["C", 0.3333, 0.5, 0.1245], ["C", 0.5, 0.8333, 0.1245], ["C", 0.5, 0.3333, 0.1245], ["C", 0.6667, 0.6667, 0.1245], ["C", 0.8333, 0.0, 0.1245], ["C", 0.6667, 0.1667, 0.1245], ["C", 0.8333, 0.5, 0.1245], ["C", 0.0, 0.8333, 0.1245], ["C", 0.0, 0.3333, 0.1245], ["Si", 0.1667, 0.6667, 0.166], ["Si", 0.3333, 0.0, 0.166], ["Si", 0.1667, 0.1667, 0.166], ["Si", 0.3333, 0.5, 0.166], ["Si", 0.5, 0.8333, 0.166], ["Si", 0.5, 0.3333, 0.166], ["Si", 0.6667, 0.6667, 0.166], ["Si", 0.8333, 0.0, 0.166], ["Si", 0.6667, 0.1667, 0.166], ["Si", 0.8333, 0.5, 0.166], ["Si", 0.0, 0.8333, 0.166], ["Si", 0.0, 0.3333, 0.166], ["C", 1.0, 0.5, 0.1797], ["C", 0.1667, 0.8333, 0.1797], ["C", 0.0, 0.0, 0.1797], ["C", 0.1667, 0.3333, 0.1797], ["C", 0.3333, 0.6667, 0.1797], ["C", 0.3333, 0.1667, 0.1797], ["C", 0.5, 0.5, 0.1797], ["C", 0.6667, 0.8333, 0.1797], ["C", 0.5, 1.0, 0.1797], ["C", 0.6667, 0.3333, 0.1797], ["C", 0.8333, 0.6667, 0.1797], ["C", 0.8333, 0.1667, 0.1797], ["Si", 1.0, 0.5, 0.2213], ["Si", 0.1667, 0.8333, 0.2213], ["Si", 0.0, 0.0, 0.2213], ["Si", 0.1667, 0.3333, 0.2213], ["Si", 0.3333, 0.6667, 0.2213], ["Si", 0.3333, 0.1667, 0.2213], ["Si", 0.5, 0.5, 0.2213], ["Si", 0.6667, 0.8333, 0.2213], ["Si", 0.5, 1.0, 0.2213], ["Si", 0.6667, 0.3333, 0.2213], ["Si", 0.8333, 0.6667, 0.2213], ["Si", 0.8333, 0.1667, 0.2213], ["C", 0.1667, 0.6667, 0.2351], ["C", 0.3333, 0.0, 0.2351], ["C", 0.1667, 0.1667, 0.2351], ["C", 0.3333, 0.5, 0.2351], ["C", 0.5, 0.8333, 0.2351], ["C", 0.5, 0.3333, 0.2351], ["C", 0.6667, 0.6667, 0.2351], ["C", 0.8333, 0.0, 0.2351], ["C", 0.6667, 0.1667, 0.2351], ["C", 0.8333, 0.5, 0.2351], ["C", 0.0, 0.8333, 0.2351], ["C", 0.0, 0.3333, 0.2351], ["H", 0.1667, 0.6667, 0.2586], ["H", 0.3333, 0.0, 0.2586], ["H", 0.1667, 0.1667, 0.2586], ["H", 0.3333, 0.5, 0.2586], ["H", 0.5, 0.8333, 0.2586], ["H", 0.5, 0.3333, 0.2586], ["H", 0.6667, 0.6667, 0.2586], ["H", 0.8333, 0.0, 0.2586], ["H", 0.6667, 0.1667, 0.2586], ["H", 0.8333, 0.5, 0.2586], ["H", 0.0, 0.8333, 0.2586], ["H", 0.0, 0.3333, 0.2586], ["O", 0.5566, 0.9067, 0.9224], ["Ti", 0.852, 0.3411, 0.6646], ["O", 0.9747, 0.188, 0.7409], ["Ti", 0.014, 0.672, 0.9399], ["O", 0.1732, 0.3671, 0.6358], ["O", 0.68, 0.2948, 0.9039], ["O", 0.4996, 0.3515, 0.6807], ["P", 0.6531, 0.4091, 0.8892], ["O", 0.489, 0.0047, 0.6389], ["O", 0.0066, 0.0125, 0.9676], ["O", 0.8135, 0.6555, 0.6362], ["O", 0.6573, 0.9656, 0.8662], ["O", 0.9027, 0.1471, 0.7956], ["O", 0.416, 0.6872, 0.8752], ["Ti", 0.1394, 0.972, 0.6618], ["O", 0.3151, 0.3609, 0.8507], ["O", 0.6792, 0.7106, 0.6829], ["O", 0.6646, 0.323, 0.9646], ["Ti", 0.5581, 0.968, 0.8328], ["O", 0.0137, 0.3665, 0.6847], ["O", 0.1458, 0.2869, 0.9645], ["O", 0.1601, 0.8055, 0.7241], ["O", 0.9248, 0.7277, 0.9091], ["P", 0.2778, 0.8247, 0.8369], ["O", 0.6077, 0.4843, 0.9112], ["O", 0.7254, 0.7369, 0.8796], ["P", 0.5311, 0.7905, 0.945], ["O", 0.8562, 0.665, 0.9639], ["O", 0.7964, 0.3978, 0.7756], ["O", 0.3942, 0.9397, 0.8576], ["O", 0.193, 0.8453, 0.6382], ["O", 0.0603, 0.1484, 0.8458], ["O", 0.2403, 0.3287, 0.7675], ["O", 0.0432, 0.4521, 0.7612], ["O", 0.3822, 0.5085, 0.6948], ["O", 0.1193, 0.6303, 0.9115], ["O", 0.284, 0.4955, 0.9154], ["O", 0.5126, 0.0382, 0.9648], ["P", 0.8177, 0.9795, 0.7926], ["O", 0.4899, 0.2682, 0.782], ["O", 0.4641, 0.4698, 0.964], ["O", 0.0092, 0.7895, 0.678], ["O", 0.3863, 0.7142, 0.963], ["P", 0.1336, 0.1425, 0.9505], ["O", 0.8285, 0.3061, 0.727], ["O", 0.8239, 0.5026, 0.6807], ["O", 0.1613, 0.0279, 0.7022], ["O", 0.105, 0.1236, 0.9194], ["Ti", 0.0683, 0.3013, 0.7757], ["Ti", 0.7908, 0.0909, 0.7328], ["O", 0.8339, 0.1964, 0.6382], ["Ti", 0.5156, 0.1734, 0.6639], ["Ti", 0.5929, 0.8042, 0.8865], ["O", 0.321, 0.1376, 0.6394], ["P", 0.8983, 0.4307, 0.7487], ["O", 0.8032, 0.1715, 0.9628], ["O", 0.1899, 0.6521, 0.6831], ["O", 0.6811, 0.8619, 0.6412], ["O", 0.1853, 0.6796, 0.8529], ["Ti", 0.2115, 0.5783, 0.8856], ["O", 0.2218, 0.2704, 0.6824], ["O", 0.9116, 0.9202, 0.8053], ["P", 0.3593, 0.2606, 0.8688], ["O", 0.0172, 0.9986, 0.6388], ["O", 0.1524, 0.8199, 0.963], ["O", 0.1067, 0.3877, 0.8691], ["O", 0.654, 0.3256, 0.6375], ["O", 0.1389, 0.3773, 0.8156], ["O", 0.6605, 0.8541, 0.9667], ["O", 0.5028, 0.811, 0.6819], ["O", 0.9986, 0.5173, 0.9633], ["O", 0.3516, 0.9817, 0.6888], ["P", 0.8572, 0.7142, 0.879], ["O", 0.7859, 0.5339, 0.8722], ["O", 0.5497, 0.6825, 0.926], ["O", 0.9762, 0.4864, 0.6371], ["O", 0.3822, 0.8194, 0.8136], ["O", 0.3354, 0.6736, 0.6369], ["Ti", 0.1962, 0.4351, 0.6723], ["O", 0.661, 0.1925, 0.6829], ["Ti", 0.6318, 0.2177, 0.7823], ["Ti", 0.6596, 0.1818, 0.9428], ["O", 0.3266, 0.0505, 0.7438], ["O", 0.2762, 0.1108, 0.8574], ["O", 0.7791, 0.9428, 0.7596], ["O", 0.2793, 0.1517, 0.9637], ["O", 0.621, 0.1474, 0.8187], ["Ti", 0.4234, 0.4643, 0.9246], ["O", 0.9275, 0.5726, 0.7344], ["O", 0.3834, 0.3084, 0.7276], ["O", 0.3538, 0.2892, 0.9012], ["O", 0.5284, 0.5168, 0.6375], ["O", 0.9605, 0.8041, 0.8557], ["Ti", 0.3196, 0.2085, 0.7656], ["O", 0.1918, 0.0976, 0.796], ["O", 0.6752, 0.9173, 0.8095], ["O", 0.5331, 0.3323, 0.8638], ["P", 0.659, 0.8416, 0.6758], ["Ti", 0.0174, 0.6512, 0.6973], ["Ti", 0.6809, 0.5518, 0.6636], ["O", 0.1796, 0.8739, 0.8227], ["P", 0.3721, 0.3582, 0.6975], ["O", 0.6455, 0.0981, 0.7568], ["Ti", 0.3407, 0.802, 0.6642], ["P", 0.2493, 0.9648, 0.7169], ["O", 0.7583, 0.973, 0.6946], ["Ti", 0.094, 0.9935, 0.8268], ["P", 0.1432, 0.3123, 0.8446]]}, "structure_after_r2scan": {"lattice_angstrom": [[9.228, 5.328, 0.0], [-9.228, 5.328, 0.0], [0.0, 0.0, 45.517]], "sites_fractional": [["Si", 0.9962, 0.4982, 0.6014], ["Si", 0.1723, 0.833, 0.6014], ["Si", 0.0025, 0.0001, 0.6027], ["Si", 0.1681, 0.3386, 0.6011], ["Si", 0.3353, 0.6663, 0.6007], ["Si", 0.3307, 0.1621, 0.6033], ["Si", 0.5045, 0.502, 0.6021], ["Si", 0.6705, 0.8374, 0.604], ["Si", 0.4994, 0.0016, 0.6022], ["Si", 0.6641, 0.3325, 0.6009], ["Si", 0.832, 0.6654, 0.6006], ["Si", 0.8352, 0.1723, 0.6028], ["C", 0.1665, 0.6646, 0.5882], ["C", 0.3345, 0.0004, 0.5874], ["C", 0.1673, 0.1683, 0.5893], ["C", 0.3376, 0.5017, 0.5879], ["C", 0.5035, 0.836, 0.5892], ["C", 0.4969, 0.3311, 0.5886], ["C", 0.668, 0.6716, 0.5882], ["C", 0.8357, 0.0028, 0.5901], ["C", 0.6663, 0.1665, 0.5883], ["C", 0.8307, 0.4989, 0.5873], ["C", 0.0025, 0.8329, 0.5888], ["C", 0.0004, 0.3344, 0.5875], ["Si", 0.1663, 0.6661, 0.5467], ["Si", 0.3338, 0.0004, 0.5466], ["Si", 0.1669, 0.1669, 0.5472], ["Si", 0.3344, 0.5003, 0.5466], ["Si", 0.5013, 0.8341, 0.5471], ["Si", 0.4988, 0.3323, 0.547], ["Si", 0.6665, 0.6679, 0.5469], ["Si", 0.8337, 0.0004, 0.5475], ["Si", 0.6663, 0.1664, 0.5469], ["Si", 0.8326, 0.4994, 0.5464], ["Si", 0.0006, 0.8332, 0.547], ["Si", 0.9997, 0.3332, 0.5466], ["C", 0.1667, 0.5, 0.533], ["C", 0.3333, 0.8333, 0.533], ["C", 0.1667, 1.0, 0.533], ["C", 0.3333, 0.3333, 0.533], ["C", 0.5, 0.6667, 0.533], ["C", 0.5, 0.1667, 0.533], ["C", 0.6667, 0.5, 0.533], ["C", 0.8333, 0.8333, 0.533], ["C", 0.6667, 1.0, 0.533], ["C", 0.8333, 0.3333, 0.533], ["C", 0.0, 0.6667, 0.533], ["C", 0.0, 0.1667, 0.533], ["Si", 0.1667, 0.5, 0.4914], ["Si", 0.3333, 0.8333, 0.4914], ["Si", 0.1667, 1.0, 0.4914], ["Si", 0.3333, 0.3333, 0.4914], ["Si", 0.5, 0.6667, 0.4914], ["Si", 0.5, 0.1667, 0.4914], ["Si", 0.6667, 0.5, 0.4914], ["Si", 0.8333, 0.8333, 0.4914], ["Si", 0.6667, 1.0, 0.4914], ["Si", 0.8333, 0.3333, 0.4914], ["Si", 0.0, 0.6667, 0.4914], ["Si", 0.0, 0.1667, 0.4914], ["C", 0.1667, 0.6667, 0.4776], ["C", 0.3333, 0.0, 0.4776], ["C", 0.1667, 0.1667, 0.4776], ["C", 0.3333, 0.5, 0.4776], ["C", 0.5, 0.8333, 0.4776], ["C", 0.5, 0.3333, 0.4776], ["C", 0.6667, 0.6667, 0.4776], ["C", 0.8333, 0.0, 0.4776], ["C", 0.6667, 0.1667, 0.4776], ["C", 0.8333, 0.5, 0.4776], ["C", 0.0, 0.8333, 0.4776], ["C", 0.0, 0.3333, 0.4776], ["Si", 0.1667, 0.6667, 0.4361], ["Si", 0.3333, 0.0, 0.4361], ["Si", 0.1667, 0.1667, 0.4361], ["Si", 0.3333, 0.5, 0.4361], ["Si", 0.5, 0.8333, 0.4361], ["Si", 0.5, 0.3333, 0.4361], ["Si", 0.6667, 0.6667, 0.4361], ["Si", 0.8333, 0.0, 0.4361], ["Si", 0.6667, 0.1667, 0.4361], ["Si", 0.8333, 0.5, 0.4361], ["Si", 0.0, 0.8333, 0.4361], ["Si", 0.0, 0.3333, 0.4361], ["C", 1.0, 0.5, 0.4224], ["C", 0.1667, 0.8333, 0.4224], ["C", 0.0, 0.0, 0.4224], ["C", 0.1667, 0.3333, 0.4224], ["C", 0.3333, 0.6667, 0.4224], ["C", 0.3333, 0.1667, 0.4224], ["C", 0.5, 0.5, 0.4224], ["C", 0.6667, 0.8333, 0.4224], ["C", 0.5, 1.0, 0.4224], ["C", 0.6667, 0.3333, 0.4224], ["C", 0.8333, 0.6667, 0.4224], ["C", 0.8333, 0.1667, 0.4224], ["Si", 1.0, 0.5, 0.3808], ["Si", 0.1667, 0.8333, 0.3808], ["Si", 0.0, 0.0, 0.3808], ["Si", 0.1667, 0.3333, 0.3808], ["Si", 0.3333, 0.6667, 0.3808], ["Si", 0.3333, 0.1667, 0.3808], ["Si", 0.5, 0.5, 0.3808], ["Si", 0.6667, 0.8333, 0.3808], ["Si", 0.5, 1.0, 0.3808], ["Si", 0.6667, 0.3333, 0.3808], ["Si", 0.8333, 0.6667, 0.3808], ["Si", 0.8333, 0.1667, 0.3808], ["C", 0.1667, 0.6667, 0.3669], ["C", 0.3333, 0.0, 0.3669], ["C", 0.1667, 0.1667, 0.3669], ["C", 0.3333, 0.5, 0.3669], ["C", 0.5, 0.8333, 0.3669], ["C", 0.5, 0.3333, 0.3669], ["C", 0.6667, 0.6667, 0.3669], ["C", 0.8333, 0.0, 0.3669], ["C", 0.6667, 0.1667, 0.3669], ["C", 0.8333, 0.5, 0.3669], ["C", 0.0, 0.8333, 0.3669], ["C", 0.0, 0.3333, 0.3669], ["H", 0.1667, 0.6667, 0.3434], ["H", 0.3333, 0.0, 0.3434], ["H", 0.1667, 0.1667, 0.3434], ["H", 0.3333, 0.5, 0.3434], ["H", 0.5, 0.8333, 0.3434], ["H", 0.5, 0.3333, 0.3434], ["H", 0.6667, 0.6667, 0.3434], ["H", 0.8333, 0.0, 0.3434], ["H", 0.6667, 0.1667, 0.3434], ["H", 0.8333, 0.5, 0.3434], ["H", 0.0, 0.8333, 0.3434], ["H", 0.0, 0.3333, 0.3434], ["Si", 0.9993, 0.5, 0.9991], ["Si", 0.1647, 0.8304, 0.9987], ["Si", 0.9985, 0.9979, 0.0029], ["Si", 0.1616, 0.3269, 0.0007], ["Si", 0.3407, 0.6719, 0.9996], ["Si", 0.3237, 0.1631, 0.9998], ["Si", 0.4948, 0.493, 0.9995], ["Si", 0.6666, 0.8347, 0.0023], ["Si", 0.501, 0.0063, 0.0001], ["Si", 0.6662, 0.3328, 0.001], ["Si", 0.8372, 0.6643, 0.9983], ["Si", 0.8293, 0.1673, 0.9995], ["C", 0.1698, 0.6665, 0.0127], ["C", 0.3303, 0.9992, 0.0125], ["C", 0.1642, 0.1655, 0.016], ["C", 0.3305, 0.4992, 0.0126], ["C", 0.5007, 0.8375, 0.0144], ["C", 0.496, 0.3285, 0.0133], ["C", 0.6656, 0.6638, 0.012], ["C", 0.8324, 0.0014, 0.014], ["C", 0.6663, 0.1675, 0.015], ["C", 0.8326, 0.4984, 0.0141], ["C", 0.9997, 0.8316, 0.014], ["C", 0.9979, 0.3324, 0.0129], ["Si", 0.1675, 0.6666, 0.0547], ["Si", 0.3325, 0.9998, 0.0548], ["Si", 0.1667, 0.1665, 0.0563], ["Si", 0.3323, 0.4999, 0.0549], ["Si", 0.4996, 0.8343, 0.0556], ["Si", 0.499, 0.332, 0.0551], ["Si", 0.6667, 0.6654, 0.0546], ["Si", 0.8331, 0.0008, 0.0556], ["Si", 0.6668, 0.1668, 0.0557], ["Si", 0.8332, 0.4997, 0.0551], ["Si", 0.0001, 0.8325, 0.0552], ["Si", 0.9992, 0.3331, 0.0549], ["C", 0.1667, 0.5, 0.069], ["C", 0.3333, 0.8333, 0.069], ["C", 0.1667, 1.0, 0.069], ["C", 0.3333, 0.3333, 0.069], ["C", 0.5, 0.6667, 0.069], ["C", 0.5, 0.1667, 0.069], ["C", 0.6667, 0.5, 0.069], ["C", 0.8333, 0.8333, 0.069], ["C", 0.6667, 1.0, 0.069], ["C", 0.8333, 0.3333, 0.069], ["C", 0.0, 0.6667, 0.069], ["C", 0.0, 0.1667, 0.069], ["Si", 0.1667, 0.5, 0.1106], ["Si", 0.3333, 0.8333, 0.1106], ["Si", 0.1667, 1.0, 0.1106], ["Si", 0.3333, 0.3333, 0.1106], ["Si", 0.5, 0.6667, 0.1106], ["Si", 0.5, 0.1667, 0.1106], ["Si", 0.6667, 0.5, 0.1106], ["Si", 0.8333, 0.8333, 0.1106], ["Si", 0.6667, 1.0, 0.1106], ["Si", 0.8333, 0.3333, 0.1106], ["Si", 0.0, 0.6667, 0.1106], ["Si", 0.0, 0.1667, 0.1106], ["C", 0.1667, 0.6667, 0.1245], ["C", 0.3333, 0.0, 0.1245], ["C", 0.1667, 0.1667, 0.1245], ["C", 0.3333, 0.5, 0.1245], ["C", 0.5, 0.8333, 0.1245], ["C", 0.5, 0.3333, 0.1245], ["C", 0.6667, 0.6667, 0.1245], ["C", 0.8333, 0.0, 0.1245], ["C", 0.6667, 0.1667, 0.1245], ["C", 0.8333, 0.5, 0.1245], ["C", 0.0, 0.8333, 0.1245], ["C", 0.0, 0.3333, 0.1245], ["Si", 0.1667, 0.6667, 0.166], ["Si", 0.3333, 0.0, 0.166], ["Si", 0.1667, 0.1667, 0.166], ["Si", 0.3333, 0.5, 0.166], ["Si", 0.5, 0.8333, 0.166], ["Si", 0.5, 0.3333, 0.166], ["Si", 0.6667, 0.6667, 0.166], ["Si", 0.8333, 0.0, 0.166], ["Si", 0.6667, 0.1667, 0.166], ["Si", 0.8333, 0.5, 0.166], ["Si", 0.0, 0.8333, 0.166], ["Si", 0.0, 0.3333, 0.166], ["C", 1.0, 0.5, 0.1797], ["C", 0.1667, 0.8333, 0.1797], ["C", 0.0, 0.0, 0.1797], ["C", 0.1667, 0.3333, 0.1797], ["C", 0.3333, 0.6667, 0.1797], ["C", 0.3333, 0.1667, 0.1797], ["C", 0.5, 0.5, 0.1797], ["C", 0.6667, 0.8333, 0.1797], ["C", 0.5, 1.0, 0.1797], ["C", 0.6667, 0.3333, 0.1797], ["C", 0.8333, 0.6667, 0.1797], ["C", 0.8333, 0.1667, 0.1797], ["Si", 1.0, 0.5, 0.2213], ["Si", 0.1667, 0.8333, 0.2213], ["Si", 0.0, 0.0, 0.2213], ["Si", 0.1667, 0.3333, 0.2213], ["Si", 0.3333, 0.6667, 0.2213], ["Si", 0.3333, 0.1667, 0.2213], ["Si", 0.5, 0.5, 0.2213], ["Si", 0.6667, 0.8333, 0.2213], ["Si", 0.5, 1.0, 0.2213], ["Si", 0.6667, 0.3333, 0.2213], ["Si", 0.8333, 0.6667, 0.2213], ["Si", 0.8333, 0.1667, 0.2213], ["C", 0.1667, 0.6667, 0.2351], ["C", 0.3333, 0.0, 0.2351], ["C", 0.1667, 0.1667, 0.2351], ["C", 0.3333, 0.5, 0.2351], ["C", 0.5, 0.8333, 0.2351], ["C", 0.5, 0.3333, 0.2351], ["C", 0.6667, 0.6667, 0.2351], ["C", 0.8333, 0.0, 0.2351], ["C", 0.6667, 0.1667, 0.2351], ["C", 0.8333, 0.5, 0.2351], ["C", 0.0, 0.8333, 0.2351], ["C", 0.0, 0.3333, 0.2351], ["H", 0.1667, 0.6667, 0.2586], ["H", 0.3333, 0.0, 0.2586], ["H", 0.1667, 0.1667, 0.2586], ["H", 0.3333, 0.5, 0.2586], ["H", 0.5, 0.8333, 0.2586], ["H", 0.5, 0.3333, 0.2586], ["H", 0.6667, 0.6667, 0.2586], ["H", 0.8333, 0.0, 0.2586], ["H", 0.6667, 0.1667, 0.2586], ["H", 0.8333, 0.5, 0.2586], ["H", 0.0, 0.8333, 0.2586], ["H", 0.0, 0.3333, 0.2586], ["O", 0.5506, 0.8855, 0.9212], ["Ti", 0.8529, 0.3408, 0.6635], ["O", 0.0056, 0.1597, 0.7434], ["Ti", 0.0226, 0.6643, 0.9406], ["O", 0.1747, 0.3673, 0.6363], ["O", 0.6928, 0.2862, 0.9042], ["O", 0.4956, 0.3428, 0.6813], ["P", 0.6643, 0.3982, 0.8891], ["O", 0.4914, 0.0031, 0.6389], ["O", 0.0083, 0.0126, 0.9669], ["O", 0.8141, 0.6511, 0.6361], ["O", 0.6679, 0.9449, 0.8661], ["O", 0.911, 0.1182, 0.7963], ["O", 0.4255, 0.6636, 0.8753], ["Ti", 0.1367, 0.9599, 0.6611], ["O", 0.3194, 0.3379, 0.8536], ["O", 0.6802, 0.7019, 0.6827], ["O", 0.6648, 0.3198, 0.9646], ["Ti", 0.5708, 0.9394, 0.832], ["O", 0.0193, 0.3812, 0.6842], ["O", 0.1457, 0.2871, 0.965], ["O", 0.1508, 0.7966, 0.724], ["O", 0.935, 0.7141, 0.909], ["P", 0.2899, 0.8006, 0.8369], ["O", 0.6209, 0.4762, 0.9107], ["O", 0.7367, 0.722, 0.8792], ["P", 0.5328, 0.777, 0.9447], ["O", 0.8644, 0.6615, 0.9637], ["O", 0.8107, 0.3654, 0.7744], ["O", 0.4064, 0.9138, 0.8575], ["O", 0.1967, 0.8418, 0.6375], ["O", 0.0675, 0.1217, 0.8484], ["O", 0.2695, 0.3252, 0.7731], ["O", 0.0611, 0.4241, 0.7625], ["O", 0.3862, 0.5049, 0.6959], ["O", 0.1303, 0.6163, 0.9123], ["O", 0.2949, 0.477, 0.9158], ["O", 0.5163, 0.0328, 0.9642], ["P", 0.8316, 0.9513, 0.7933], ["O", 0.5063, 0.2429, 0.7809], ["O", 0.4688, 0.4613, 0.9647], ["O", 0.0129, 0.7776, 0.677], ["O", 0.3885, 0.7017, 0.9628], ["P", 0.1357, 0.1453, 0.9506], ["O", 0.8546, 0.27, 0.7276], ["O", 0.8211, 0.4966, 0.6811], ["O", 0.161, 0.0204, 0.7011], ["O", 0.1112, 0.1335, 0.9193], ["Ti", 0.0871, 0.2763, 0.778], ["Ti", 0.8179, 0.0676, 0.7343], ["O", 0.8347, 0.1942, 0.6382], ["Ti", 0.5155, 0.172, 0.664], ["Ti", 0.6001, 0.7846, 0.887], ["O", 0.3211, 0.1346, 0.6393], ["P", 0.918, 0.399, 0.7486], ["O", 0.8087, 0.1708, 0.9632], ["O", 0.2012, 0.6564, 0.6832], ["O", 0.6864, 0.857, 0.6411], ["O", 0.1957, 0.6553, 0.8528], ["Ti", 0.2175, 0.5581, 0.8867], ["O", 0.22, 0.2686, 0.6836], ["O", 0.9286, 0.8961, 0.8061], ["P", 0.3698, 0.2402, 0.8705], ["O", 0.0159, 0.9917, 0.6388], ["O", 0.1589, 0.8156, 0.9628], ["O", 0.1091, 0.3622, 0.8719], ["O", 0.6555, 0.3263, 0.6375], ["O", 0.1393, 0.3493, 0.8187], ["O", 0.662, 0.8506, 0.9663], ["O", 0.5133, 0.8131, 0.6817], ["O", 0.0013, 0.5089, 0.9636], ["O", 0.3503, 0.9722, 0.6889], ["P", 0.8678, 0.6996, 0.8789], ["O", 0.7976, 0.521, 0.8718], ["O", 0.5595, 0.6693, 0.9273], ["O", 0.9749, 0.4873, 0.6367], ["O", 0.3912, 0.7932, 0.8132], ["O", 0.341, 0.6744, 0.6366], ["Ti", 0.2011, 0.4337, 0.6729], ["O", 0.6621, 0.1956, 0.6829], ["Ti", 0.6451, 0.1871, 0.7816], ["Ti", 0.6656, 0.18, 0.9434], ["O", 0.3259, 0.0382, 0.743], ["O", 0.2915, 0.0909, 0.8586], ["O", 0.7976, 0.9145, 0.7602], ["O", 0.2804, 0.1521, 0.9637], ["O", 0.635, 0.1191, 0.8183], ["Ti", 0.4355, 0.4497, 0.9253], ["O", 0.9457, 0.537, 0.7332], ["O", 0.3788, 0.2982, 0.7284], ["O", 0.3704, 0.2668, 0.9032], ["O", 0.5267, 0.5098, 0.6375], ["O", 0.975, 0.7894, 0.8562], ["Ti", 0.3338, 0.1955, 0.7672], ["O", 0.2062, 0.0819, 0.7975], ["O", 0.687, 0.8829, 0.8097], ["O", 0.544, 0.3194, 0.864], ["P", 0.666, 0.8358, 0.6755], ["Ti", 0.024, 0.6401, 0.697], ["Ti", 0.6814, 0.5436, 0.6631], ["O", 0.1931, 0.8528, 0.823], ["P", 0.3715, 0.3528, 0.6987], ["O", 0.6616, 0.068, 0.7566], ["Ti", 0.3508, 0.8052, 0.6637], ["P", 0.2456, 0.9551, 0.7162], ["O", 0.7723, 0.9643, 0.6944], ["Ti", 0.1086, 0.9725, 0.8282], ["P", 0.1461, 0.2857, 0.8477]]}, "definitions": "The barrier for holes is the channel's valence edge less the insulator's, and that for electrons is the insulator's conduction edge less the channel's. By our own rule, the glass's valence edge passes over one filled level for every 20 anions, which in oxides usually puts it 0.2 to 0.7 eV under the highest, and with nitrogen can put it further. Its conduction edge passes over up to as many empty levels that are spread over fewer than ten atoms.", "run_times": ["r²SCAN and HSE06 on the channel's crystal (8 atoms): 8 s on 16 vCPUs (Intel Xeon).", "melt, quench and vibrations of the glass with PET-MAD, 6 runs (112 atoms): 2,794 to 4,199 s each on 4 vCPUs (AMD EPYC).", "r²SCAN relaxation of the glass in the DFT code, 6 runs (112 atoms): 216 to 617 s each on 16 vCPUs (AMD EPYC, Intel Xeon).", "levels of the glass in the DFT code, once with HSE06 and twice with dielectric-dependent PBE0, 6 runs (112 atoms): 343 to 1,052 s each on 16 vCPUs (AMD EPYC, Intel Xeon).", "melt and quench of the insulator on the channel with PET-MAD, 10 runs (276 atoms): 837 to 1,934 s each on 16 vCPUs (AMD EPYC, Intel Xeon).", "r²SCAN relaxation of the stack in the DFT code, 10 runs (372 atoms): 273 to 814 s each on 16 vCPUs (Intel Xeon)."]}